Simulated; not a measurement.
{"formula": "Mn2Al4Si5O18", "space_group": "Cccm", "property": "dielectric response", "method": {"name": "r²SCAN+U (U = 1.7 eV on Mn) finite displacements for the vibrations and the Born charges, by forces and Berry phases, and HSE06 perturbation theory for the electronic permittivity, at 0 K, in its magnetic order", "program": "dft", "known_error": "In our tests of this method on magnetic insulators in which HSE06 gave a value, most of them with a U, the electronic permittivity was typically 5% from the measured one (12 crystals, whose mean errors reached 10%), and the static one typically 7% (15, many measured at room temperature, whose mean errors reached 21%)."}, "notes": ["Perturbation theory here doesn't take r²SCAN with spin, so the electronic permittivity is HSE06's, on the same structure.", "The indices and the reflectance, at normal incidence, hold well below the gap and above the vibrations, and the polarisability is by Clausius and Mossotti's relation. A single permittivity is a mean over directions, and the single index and the reflectance follow from the mean electronic permittivity. The principal indices are listed lowest first, and the birefringence is their spread.", "Tensors have x along a and y in the plane of a and b, and a Born tensor is that of the atom at its site's listed position, with a row for each direction of the field. An element's sites are numbered in the structure's order.", "The listed frequencies are harmonic, at Γ and transverse, with each degenerate set given once. Stability away from Γ wasn't calculated.", "The remaining notes are on the crystal's structure and ground state.", "In our tests on oxides of divalent Mn or Ni, the gap in r²SCAN with a U was mostly too narrow, by up to 1.8 eV.", "r²SCAN+U can choose the wrong magnetic order, or give one to a crystal that really has none."], "caution": "The crystal's structure or ground state is in some doubt; see the notes after the results.", "structure": {"cell": {"a": 9.895, "b": 17.45, "c": 9.308}, "sites": [["Mn", "8h", 0, 0.1628, 0.25], ["Al", "8k", 0.25, 0.25, 0.25], ["Al", "8l", 0.1941, 0.9523, 0], ["Si", "4a", 0, 0, 0.25], ["Si", "8l", 0.0815, 0.6884, 0], ["Si", "8l", 0.2314, 0.365, 0], ["O", "8l", 0.0744, 0.3385, 0], ["O", "8l", 0.1864, 0.6192, 0], ["O", "8l", 0.2482, 0.455, 0], ["O", "16m", 0.0862, 0.0594, 0.3491], ["O", "16m", 0.106, 0.2574, 0.3586], ["O", "16m", 0.1973, 0.1736, 0.1417]], "relaxed_in": "r²SCAN+U (U = 1.7 eV on Mn)", "starting_structure": "a measured one from the Crystallography Open Database"}, "values": {"static_permittivity": 5.05, "electronic_permittivity": 2.36, "ionic_permittivity": 2.69, "refractive_index": 1.54, "principal_refractive_indices": [1.521, 1.539, 1.546], "birefringence": 0.025, "reflectance_below_the_gap": 0.045, "electronic_polarisability_Å3_per_formula_unit": 29.9, "static_permittivity_tensor": [[4.97, 0, 0], [0, 4.77, 0], [0, 0, 5.4]], "electronic_permittivity_tensor": [[2.37, 0, 0], [0, 2.39, 0], [0, 0, 2.31]], "born_charges_e": [{"site": "Mn", "mean": 2.28, "tensor": [[2.38, 0, -0.08], [0, 2.57, 0], [-0.09, 0, 1.88]]}, {"site": "Al1", "mean": 2.59, "tensor": [[2.69, 0.32, 0], [0.34, 2.29, 0], [0, 0, 2.79]]}, {"site": "Al2", "mean": 2.82, "tensor": [[2.63, -0.28, 0], [-0.3, 3.15, 0], [0, 0, 2.68]]}, {"site": "Si1", "mean": 2.94, "tensor": [[2.34, 0, 0], [0, 3.48, 0], [0, 0, 2.98]]}, {"site": "Si2", "mean": 3.32, "tensor": [[3.81, -0.03, 0], [-0.04, 2.95, 0], [0, 0, 3.18]]}, {"site": "Si3", "mean": 3.29, "tensor": [[3.28, 0.42, 0], [0.34, 3.42, 0], [0, 0, 3.17]]}, {"site": "O1", "mean": -1.84, "tensor": [[-3.23, -0.61, 0], [-0.61, -1.19, 0], [0, 0, -1.09]]}, {"site": "O2", "mean": -1.77, "tensor": [[-1.97, 0.96, 0], [0.9, -2.16, 0], [0, 0, -1.18]]}, {"site": "O3", "mean": -1.72, "tensor": [[-1.22, -0.46, 0], [-0.41, -2.79, 0], [0, 0, -1.14]]}, {"site": "O4", "mean": -1.72, "tensor": [[-1.43, -0.14, -0.53], [-0.15, -1.89, -0.09], [-0.63, -0.06, -1.84]]}, {"site": "O5", "mean": -1.76, "tensor": [[-1.7, -0.1, 0.24], [-0.09, -1.53, -0.55], [0.24, -0.67, -2.04]]}, {"site": "O6", "mean": -1.75, "tensor": [[-1.65, -0.1, 0.4], [-0.15, -1.57, -0.45], [0.45, -0.54, -2.02]]}], "infrared_active_frequencies_cm-1": [93, 113, 122, 131, 152, 152, 157, 159, 164, 164, 175, 192, 196, 220, 237, 243, 252, 252, 278, 286, 300, 313, 319, 329, 342, 356, 361, 361, 392, 394, 401, 407, 434, 462, 471, 474, 480, 483, 517, 551, 563, 563, 584, 603, 657, 681, 692, 702, 738, 740, 754, 811, 904, 918, 940, 967, 967, 969, 998, 1001, 1025, 1128, 1135, 1148, 1158, 1167, 1167], "permittivity_that_each_adds": [0.0, 0.01, 0.01, 0.27, 0.14, 0.07, 0.03, 0.01, 0.02, 0.0, 0.0, 0.01, 0.02, 0.0, 0.0, 0.01, 0.01, 0.0, 0.02, 0.01, 0.05, 0.03, 0.03, 0.0, 0.07, 0.0, 0.02, 0.35, 0.05, 0.24, 0.0, 0.21, 0.04, 0.01, 0.02, 0.05, 0.0, 0.0, 0.0, 0.03, 0.05, 0.0, 0.0, 0.05, 0.0, 0.01, 0.0, 0.0, 0.03, 0.06, 0.06, 0.0, 0.18, 0.02, 0.05, 0.07, 0.08, 0.01, 0.0, 0.0, 0.01, 0.0, 0.04, 0.01, 0.02, 0.01, 0.04], "other_optical_frequencies_cm-1": [75, 78, 86, 96, 108, 110, 114, 121, 122, 129, 137, 142, 154, 156, 176, 176, 189, 192, 196, 198, 202, 211, 214, 215, 215, 223, 226, 229, 241, 250, 254, 264, 265, 272, 280, 283, 289, 294, 298, 304, 307, 312, 325, 330, 332, 332, 356, 362, 387, 407, 416, 441, 445, 447, 449, 451, 455, 465, 474, 474, 474, 514, 524, 541, 547, 558, 562, 580, 608, 610, 612, 655, 659, 663, 679, 688, 706, 710, 714, 725, 730, 734, 789, 897, 900, 904, 918, 929, 956, 959, 967, 968, 968, 974, 994, 1009, 1019, 1048, 1107, 1108, 1155, 1159, 1178, 1182], "highest_polar_longitudinal_frequency_cm-1": 1229}, "measured": ["Measured: refractive index 1.558 (cordierite, single crystal, at 589 nm, greatest principal value).", "Measured: refractive index 1.537 (cordierite, single crystal, at 589 nm, least principal value)."], "ground_state": {"method": "r²SCAN+U", "program": "dft", "energy_above_hull_meV_per_atom": 11, "magnetic_order": "antiferromagnetic", "kind_of_order_is_decided_in_this_method": false}, "notes_on_the_results": {"notes": ["Of the 2.69 that the ions add to the mean permittivity, 0.35 comes from the vibration at 361 cm⁻¹ (kinetic energy 67% O and 29% Al), 0.27 from that at 131 cm⁻¹ (80% Mn and 10% O) and 0.24 from that at 394 cm⁻¹ (55% O, 31% Al and 12% Si). The polar vibrations' mean frequency, weighted by what each adds and taken over inverse squares, is 264 cm⁻¹.", "The lowest optical vibration's kinetic energy is 65% O, 14% Al and 14% Si, and the highest one's 77% O and 20% Si.", "The structure's symmetry forbids piezoelectricity.", "For comparison, the crystal was relaxed again and calculated wholly in PBEsol, with a U of 3.9 eV on Mn. Its volume there is 0.8% larger. Its gap on the k-mesh is then 4.03 eV. That gives a mean electronic permittivity of 2.53 and a static one of 5.38, with the lowest vibration at 72 cm⁻¹. That relaxation, and any run in PBEsol with phonons or Berry phases, count in this record's times, but not in its values.", "The remaining notes are on the crystal's structure and ground state.", "Its volume ends 5% larger than in the measured structure from which it began, which is beyond the usual error.", "The magnetic order is undecided, since the lowest states are too close to rank with confidence.", "The gap depends on the order: in r²SCAN+U and on the same k-points, another state, with a net moment of 5.0 μB per formula unit, has a gap that is 0.11 eV narrower."]}, "run_times": {"this_property": ["r²SCAN+U finite-difference Γ-point phonons with their ground state (58 atoms, 16 k-points, spin-polarised): 31 min on 16 vCPUs (AMD EPYC).", "r²SCAN+U single point with Berry-phase polarisation, 51 runs (58 atoms, 3×3×3 k-mesh, spin-polarised): 22 to 62 s each on 16 vCPUs (AMD EPYC), summing to 39 min.", "HSE06 single point (58 atoms, 6 k-points, spin-polarised): 1.8 min on 16 vCPUs (AMD EPYC).", "HSE06 DFPT permittivity and Born charges with their ground state (58 atoms, 6 k-points, further k-points of its own for the field's response, spin-polarised): 11 min on 32 vCPUs (AMD EPYC).", "PBEsol+U single point, 2 runs (58 atoms, spin-polarised): 25 s (16 k-points) and 58 s (60 k-points) on 16 vCPUs (AMD EPYC).", "PBEsol+U relaxation (58 atoms, 16 k-points, spin-polarised, 6 steps): 49 s on 16 vCPUs (AMD EPYC).", "PBEsol+U single point with band energies, 2 runs (58 atoms, 60 k-points, spin-polarised): 75 s (bands at 15 k-points) and 1.8 min (bands at 40 k-points) on 16 vCPUs (AMD EPYC).", "PBEsol+U DFPT Γ-point phonons, permittivity and Born charges with their ground state (58 atoms, 16 k-points, further k-points of its own for the field's response, spin-polarised): 8.4 min on 16 vCPUs (AMD EPYC).", "Together these used 29 vCPU-hours."]}}